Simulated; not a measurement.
{"formula": "FeO2H", "space_group": "Cmcm", "property": "Bader charges", "method": {"name": "r²SCAN+U (U = 2.5 eV on Fe), with Bader's analysis of the density", "program": "our DFT code", "known_error": "In our tests on over 100 crystals, our DFT code's and VASP's mean charges of an element differed by 0.01 e in the median, and by about 0.3 e at most, in perchlorates, where our DFT code's match a calculation with all the electrons."}, "notes": ["A Bader charge is not an oxidation state: in a salt it's usually smaller, and in an alloy it also counts how the atoms share the space.", "Our own script averages the atoms' charges, and gives any maximum of the density on a bond between two like atoms of a non-metal or metalloid to those atoms.", "The remaining notes are on the crystal's structure and ground state.", "A real form can lie above another if it is made at high pressure or temperature. DFT can also misrank two forms, as r²SCAN puts rutile above anatase, and hcp Co above bcc.", "In our tests on oxides, the gap in r²SCAN with a U missed measured ones by 0.5 eV on average, and was about as often too wide as too narrow.", "r²SCAN+U can choose the wrong magnetic order, or give one to a crystal that really has none."], "values": {"mean_charges_e": {"Fe": 1.93, "O": -1.29, "H": 0.64}, "mean_basin_volumes_Å3": {"Fe": 7.7, "O": 13.1, "H": 1.2}}, "structure": {"cell": {"a": 3.066, "b": 11.876, "c": 3.866}, "sites": [["Fe", "4c", 0, 0.3275, 0.25], ["O", "4c", 0, 0.7073, 0.25], ["O", "4c", 0, 0.9389, 0.25], ["H", "4a", 0, 0, 0]], "relaxed_in": "r²SCAN+U (U = 2.5 eV on Fe)", "starting_structure": "a calculated one from the Materials Project"}, "ground_state": {"method": "r²SCAN+U", "program": "our DFT code", "energy_above_hull_meV_per_atom": 60, "magnetic_order": "antiferromagnetic"}, "notes_on_the_results": {"notes": ["The remaining notes are on the crystal's structure and ground state.", "The crystal lies 60 meV per atom above another structure of this formula, a measured one (COD 2211652) in space group Pnma."]}, "run_times": {"this_property": ["Our DFT code, r²SCAN+U single point with Bader charges (16 atoms, 288 k-points, spin-polarised): 14 s on 16 vCPUs (AMD EPYC)."]}}